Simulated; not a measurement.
{"property": "formation energy and charge levels of a defect in a 2D semiconductor or insulator", "host": "monolayer GaS (GaSe type)", "formula": "GaS", "defect": "Se on a site of S", "symbol": "Se_S", "series": ["Atoms on a site of S, in monolayer GaS, with what is put in changing", "Monolayers with Se on the site of an anion, with the host changing"], "method": "Plane-wave PAW DFT in our DFT code, on a free-standing monolayer that repeats only in its plane, with no symmetry and no vibrations. r²SCAN+rVV10 made 54 rough relaxations in a cell of 48 sites at one k-point, from different sites, remade bonds, random moves and net spins, and from the lowest neutral shapes among 120 relaxations in the learned potential PET-MAD and in another. r²SCAN+rVV10 relaxed the lowest few at each charge in the main cell of 144 sites at Γ, and HSE06, which has no dispersion here, relaxed the lowest few of those, and each charge's shape at the next. r²SCAN+rVV10 also tried HSE06's lowest. rev-vdW-DF2 relaxed only r²SCAN+rVV10's lowest, or failing that HSE06's. Each of these three functionals has its own lattice, which is held. Forces were brought under 0.025 eV/Å. The charges from −2 to +2 were tried. The screened hybrid is a single point on HSE06's structure. It is r²SCAN with a share of exact exchange that follows the sheet's calculated screening, from 15% at short range to 100% at long range. Spin–orbit coupling is only in the values that name it, which are single points with any moment along the normal. Each listed charge's lowest state in the main cell was tested by our DFT code's search for lower electronic states. A charged cell is corrected to a lone defect by our own form of the dielectric-slab correction (after Komsa and others, Phys. Rev. X 4, 031044), with r²SCAN+rVV10's static polarisabilities and the far atoms' potentials.", "lab_check_and_known_error": "This kind missed its lab check for levels, sites and ionisation energies, and passed it for the type of doping. The levels were measured by tunnelling in Mo and W dichalcogenides on substrates, while these sheets are free, and are themselves uncertain by 0.1 to 0.35 eV. With spin–orbit shifts added, HSE06's one-electron levels missed 21 measured depths by 0.30 eV on average (14% of the gap, against a mark of 10%), mostly by being shallower, and ordered 87% of clearly different pairs rightly. Its charge transition levels missed 12 by 0.29 eV (15%), the screened hybrid's by 0.27 (14%), and both ordered only 55% rightly. HSE06 had the measured type of doping in 24 of 26 cases, and the site, shape or spin in 10 of 14, some of them measured on thicker crystals, and two hosts' ionisation energies missed by 3% on average. Before doubtful measurements were set aside those were 25 of 29, 10 of 15 and, for three hosts, 6%. No formation energy was checked against a measurement. In r²SCAN+rVV10, and mostly in Mo and W dichalcogenides, a cell about twice as large moved formation energies and levels by 0.02 eV on average (under 1% of the mean energy or gap), though a shallow carrier's can move by 0.2. In that functional VASP repeated 49 formation energies to 0.02 eV on average (0.7% of their mean size), and 99 levels to under 0.01 eV (0.3% of the gap). In 59 cases from across this kind, a search with three times the starts found an HSE06 state that was over 0.1 eV lower (4% of a typical gap) at 10 of 195 charges, by up to 0.85 eV, though at none in a Mo or W dichalcogenide.", "definitions": "A defect counts as named while its guests stay near their sites and no other atom leaves its own by most of a bond. Other defects of the same atoms, such as swaps, weren't searched in full. Charge transition levels are thermodynamic, between the lowest shapes and spins found at each charge, and include the weakly screened energy of charging a sheet in vacuum. Of the band gaps, only the screened hybrid's and G₀W₀'s have that energy too, so a level just beyond another method's edge (a negative depth) can be inside a free sheet's gap. The screened hybrid's depths can be a few tenths of an eV too large, as its gap is mostly wider than G₀W₀'s and lacks spin–orbit coupling. A substrate or a dielectric would narrow the gap, and make donors and acceptors shallower. A carrier spreads over the cell if its mean weight on the outer half of the atoms is over 60% of that on all. A charge that is only such a carrier isn't counted, and a method that doesn't hold a charge has no value for its levels. A defect that is positive at mid-gap acts as a donor, and one that is negative as an acceptor, while a neutral one may still be a deep trap. There two charges are given where a level lies within 0.1 eV, and a neutral defect's spread carrier counts as given up. The screening length is 2π times the in-plane polarisability. One-electron levels are Kohn–Sham eigenvalues above that method's valence band, aligned by the far atoms with no charge correction. They're among the ten bands on either side of the last filled one, less those that spread over the cell. Without spin or spin–orbit coupling each holds two electrons. HSE06's solid reservoirs have r²SCAN+rVV10's cells, which are scaled to its own minimum unless they hold layers, chains or molecules. In a limit that is rich in one of the host's elements, the monolayer sets the other's, and no further compound is considered. A method in which the monolayer is unstable against its elements has no such limits. Heights count from the bent sheet, and nearest atoms are in Å from the defect's middle, with z along the normal. Moments are Hirshfeld's. A small v is a vacancy.", "notes": ["At the charge +2, r²SCAN+rVV10 didn't hold a further hole at the defect.", "At the charge -1, HSE06 didn't hold a further electron at the defect.", "In the screened hybrid the charge +1 isn't listed as stable, since it's the lowest only at Fermi levels where the perfect sheet itself traps carriers, or within 0.05 eV of those."], "host_values": {"lattice_constants_Å": {"HSE06": [3.598], "r²SCAN+rVV10": [3.577], "rev-vdW-DF2": [3.61]}, "bonds_in_HSE06_Å": {"Ga–S": [2.33], "Ga–Ga": [2.46]}, "band_gap_eV": {"HSE06": 3.24, "screened hybrid": 4.29, "r²SCAN+rVV10": 2.81, "rev-vdW-DF2": 2.43, "r²SCAN+rVV10 with spin–orbit coupling": 2.8, "G₀W₀ from r²SCAN, on HSE06's structure": 4.25}, "valence_band_from_the_vacuum_eV": {"HSE06": -6.78, "screened hybrid": -7.34, "r²SCAN+rVV10": -6.49, "rev-vdW-DF2": -6.45, "r²SCAN+rVV10 with spin–orbit coupling": -6.49}, "static_screening_length_in_r²SCAN+rVV10_Å": 32.8, "carriers_trapped_by_the_perfect_sheet": {"about": "In the same cells and methods, the sheet with no defect was searched for a pair of holes or of electrons that traps itself, from joined atoms and broken bonds, and in HSE06 for a single carrier, from a few distortions. A positive depth means that they are lower trapped than in the band, and a negative one that the state is metastable. No barrier to trapping was calculated, and none of this was checked against a measurement.", "states": [{"carriers": "two electrons", "structure_in_HSE06": "Of the host's atoms, these have drawn together: Ga–Ga from 4.36 to 2.71 Å. Of the host's atoms, these have drawn apart: Ga–S from 2.33 to 3.26 Å and Ga–S from 2.33 to 3.27 Å.", "transition": "(0/-2)", "below_the_conduction_band_eV": {"HSE06": -0.64, "screened hybrid": -0.13, "r²SCAN+rVV10": -0.77}}, {"carriers": "a hole", "structure_in_HSE06": "No bond is made or broken. The largest moment is 0.12 μB, on Ga.", "transition": "(+1/0)", "above_the_valence_band_eV": {"HSE06": -0.27, "screened hybrid": 0.25}}, {"carriers": "two holes", "structure_in_HSE06": "Of the host's atoms, these have drawn apart: Ga–Ga from 2.46 to 4.32 Å.", "transition": "(+2/0)", "above_the_valence_band_eV": {"HSE06": -0.43, "screened hybrid": 0.01, "r²SCAN+rVV10": -0.83}}]}, "formation_energy_eV_per_formula_unit": {"HSE06": -1.55, "r²SCAN+rVV10": -1.46, "rev-vdW-DF2": -1.28}}, "formation_energy_when_neutral_eV": {"from solid Se (P3_121) and α-S": {"HSE06": 0.16, "r²SCAN+rVV10": 0.24, "rev-vdW-DF2": 0.25}, "on the two limits": "They are lower bounds, since a guest's own compounds with the host's elements may form first, which can raise them by several eV.", "Ga-rich, with Se from solid Se (P3_121)": {"HSE06": -1.39, "r²SCAN+rVV10": -1.23, "rev-vdW-DF2": -1.03}, "S-rich, with Se from solid Se (P3_121)": {"HSE06": 0.16, "r²SCAN+rVV10": 0.24, "rev-vdW-DF2": 0.25}}, "charge_with_the_Fermi_level_at_mid_gap": {"HSE06": "0", "screened hybrid": "0", "r²SCAN+rVV10": "0", "rev-vdW-DF2": "0"}, "charges_stable_within_the_gap": {"HSE06": [0], "screened hybrid": [0]}, "charge_transition_levels": [{"transition": "(+1/0)", "from_the_vacuum_eV": {"HSE06": -7.06, "screened hybrid": -7.11}, "above_the_valence_band_eV": {"HSE06": -0.28, "screened hybrid": 0.23}, "below_the_conduction_band_eV": {"HSE06": 3.52, "screened hybrid": 4.06}, "notes_on_the_results": {"caution": ["In HSE06 and the screened hybrid the perfect sheet's own level for trapped holes is deeper than this one or within 0.2 eV of it, so in this step the defect holds them little better, if at all."]}}, {"transition": "(0/-2)", "from_the_vacuum_eV": {"HSE06": -2.89, "screened hybrid": -2.9, "r²SCAN+rVV10": -2.93, "rev-vdW-DF2": -3.21, "r²SCAN+rVV10 with spin–orbit coupling": -2.93}, "above_the_valence_band_eV": {"HSE06": 3.89, "screened hybrid": 4.44, "r²SCAN+rVV10": 3.56, "rev-vdW-DF2": 3.24, "r²SCAN+rVV10 with spin–orbit coupling": 3.56}, "below_the_conduction_band_eV": {"HSE06": -0.65, "screened hybrid": -0.14, "r²SCAN+rVV10": -0.76, "rev-vdW-DF2": -0.81, "r²SCAN+rVV10 with spin–orbit coupling": -0.76}, "notes_on_the_results": {"caution": ["In HSE06 and the screened hybrid the perfect sheet's own level for trapped electrons is deeper than this one or within 0.2 eV of it, so in this step the defect holds them little better, if at all."]}}], "agreement_of_the_methods": "HSE06, r²SCAN+rVV10 and rev-vdW-DF2 agree on the sign of the formation energy from the elements, and span 0.09 eV, or 36% of the largest. HSE06, screened hybrid, r²SCAN+rVV10 and rev-vdW-DF2 agree on its charge at mid-gap. From the vacuum, the 2 functionals' (+1/0) levels span 0.05 eV, or 2% of HSE06's gap. From the vacuum, the 4 functionals' (0/-2) levels span 0.32 eV, or 10% of HSE06's gap.", "states": [{"charge": 1, "method": "HSE06", "net_spin_μB": 1, "structure": "One Se lies on a site of S, with 3 Ga at 2.44 Å.", "largest_moments_μB": ["Se 0.12", "S 0.10", "Ga 0.05"], "Bader_charges_e": ["Se -0.70"], "one_electron_levels_in_the_gap_eV": {"HSE06": ["0.22: down, empty, 53% on S, 36% on Ga, 11% on Se"]}, "charge_correction_eV": 0.79, "nearest_atoms": ["Se 0.00 0.00 2.38", "Ga -1.88 1.09 1.29", "Ga 0.00 -2.18 1.28", "Ga 1.89 1.09 1.28", "S 3.65 0.00 2.31", "S 1.82 3.16 2.31", "S -1.83 -3.16 2.29", "S 1.83 -3.16 2.30", "S -3.66 0.00 2.28", "S -1.83 3.16 2.29"]}, {"charge": 0, "method": "HSE06", "net_spin_μB": 0, "structure": "One Se lies 0.16 Å outwards from a site of S, with 3 Ga at 2.45 Å.", "Bader_charges_e": ["Se -0.75"], "one_electron_levels_in_the_gap_eV": {"HSE06": [], "r²SCAN+rVV10 with spin–orbit coupling": []}, "nearest_atoms": ["Se 0.00 0.00 2.49", "Ga 1.83 1.06 1.27", "Ga 0.00 -2.12 1.26", "Ga -1.83 1.06 1.26", "S -1.81 3.14 2.31", "S 3.63 0.00 2.31", "S 1.82 3.14 2.31", "S -3.63 0.00 2.31", "S 1.82 -3.14 2.31", "S -1.81 -3.14 2.31"]}, {"charge": -2, "method": "HSE06", "net_spin_μB": 0, "structure": "One Ga lies 0.42 Å inwards and 1.01 Å sideways from a site of Ga, with 2 S at 2.42 Å and 3 Ga at 2.42 and 2.79 (×2) Å. From it, that site's other neighbours are 1 S at 3.47 Å. One Se lies 0.36 Å outwards and 0.15 Å sideways from a site of S, with 3 Ga at 2.45 (×2) and 2.50 Å. Those two sites are 4.10 Å apart.", "Bader_charges_e": ["Ga +0.43", "Se -0.78"], "one_electron_levels_in_the_gap_eV": {"HSE06": ["0.04: filled, 64% on S, 36% on Ga", "0.12: filled, 64% on S, 35% on Ga", "0.15: filled, 63% on S, 37% on Ga", "0.28: filled, 62% on S, 31% on Ga, 7% on Se", "2.25: filled, 62% on Ga, 31% on S, 7% on Se"], "r²SCAN+rVV10 with spin–orbit coupling": ["0.01 (×2): filled", "0.05 (×2): filled", "0.11 (×2): filled", "0.14 (×2): filled", "0.32 (×2): filled", "2.09 (×2): filled"]}, "charge_correction_eV": 3.11, "nearest_atoms": ["Ga -1.23 0.71 -0.84", "Se 1.58 -0.91 2.67", "Ga -0.24 0.14 1.30", "Ga 1.47 -2.91 1.26", "Ga 3.25 0.18 1.26", "S 1.48 -0.86 -2.35", "S -0.34 2.34 -2.39", "S -2.20 -0.88 -2.39", "Ga -3.94 0.22 -1.29", "Ga -2.16 3.31 -1.30", "Ga -2.12 3.25 1.14", "Ga -3.88 0.21 1.14", "Ga 1.45 -2.78 -1.22", "Ga 3.14 0.13 -1.22", "S 5.10 -0.84 2.31", "S 3.28 -4.00 2.31", "Ga 1.40 3.29 -1.24", "Ga -2.15 -2.86 -1.24", "S -4.01 2.31 -2.37", "S -0.36 -3.96 2.29", "S 3.26 2.29 2.29"]}], "run_times": ["r²SCAN+rVV10 single point in our DFT code (48 atoms): 14 s on 4 vCPUs (AMD EPYC).", "r²SCAN+rVV10 rough relaxations of the search, up to eight in turn, in our DFT code, 13 runs (48 atoms): 36 to 1,375 s each on 4 vCPUs (AMD EPYC, Intel Xeon).", "relaxations with a learned potential, and not DFT (48 atoms): 7 s on one shared H100.", "relaxations with the learned potential PET-MAD, and not DFT (48 atoms): 58 s on 16 vCPUs (Intel Xeon).", "r²SCAN+rVV10 single point in our DFT code, 4 runs (144 atoms): 38 to 108 s each on 16 vCPUs (AMD EPYC, Intel Xeon).", "r²SCAN+rVV10 relaxation in our DFT code, 10 runs (144 atoms): 59 to 374 s each on 16 vCPUs (AMD EPYC, AMD EPYC 9755, Intel Xeon).", "HSE06 single point in our DFT code (144 atoms): 14 s on one H200.", "HSE06 relaxation in our DFT code (144 atoms): 11 s on one H200.", "HSE06 relaxation in our DFT code, 2 runs (144 atoms): 256 to 1,618 s each on 16 vCPUs (AMD EPYC, Intel Xeon).", "HSE06 relaxation in our DFT code, 2 runs (144 atoms): 22 to 28 s each on one H100.", "HSE06 search for a lower electronic state in our DFT code (144 atoms): 34 s on one H100.", "screened hybrid single point in our DFT code (144 atoms): 35 s on one H200.", "screened hybrid single point with a search for a lower electronic state in our DFT code (144 atoms): 119 s on one H100.", "rev-vdW-DF2 single point in our DFT code (144 atoms): 43 s on 16 vCPUs (AMD EPYC).", "rev-vdW-DF2 relaxation with a search for a lower electronic state in our DFT code, 3 runs (144 atoms): 52 to 371 s each on 16 vCPUs (AMD EPYC, Intel Xeon).", "HSE06 search for a lower electronic state in our DFT code (144 atoms): 36 s on one H200.", "r²SCAN+rVV10 search for a lower electronic state in our DFT code, 2 runs (144 atoms): 143 to 355 s each on 16 vCPUs (AMD EPYC, Intel Xeon).", "screened hybrid single point with a search for a lower electronic state in our DFT code (144 atoms): 2,336 s on 16 vCPUs (Intel Xeon).", "r²SCAN+rVV10 spin–orbit single point in our DFT code (144 atoms): 12 s on one H200.", "r²SCAN+rVV10 spin–orbit single point with a search for a lower electronic state in our DFT code, 2 runs (144 atoms): 76 to 275 s each on 32 vCPUs (AMD EPYC, Intel Xeon).", "HSE06 search for a lower electronic state in our DFT code (144 atoms): 701 s on 32 vCPUs (Intel Xeon).", "screened hybrid single point with a search for a lower electronic state in our DFT code (144 atoms): 1,873 s on 32 vCPUs (Intel Xeon)."]}